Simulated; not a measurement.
{"formula": "Cs3Mn2Cl2F5", "space_group": "I4/mmm", "property": "electric field gradients and quadrupole couplings", "method": {"name": "r²SCAN+U (U = 1.7 eV on Mn)", "program": "our DFT code", "known_error": "In our tests on 74 crystals, none a known magnet or with a U, 83 quadrupole couplings lay typically 10% from the measured ones, but small ones can be far off, and in four salts with nearly degenerate d orbitals Fe's Mössbauer splittings were mostly 1.6 to 3 times too large."}, "notes": ["The gradients are for atoms at rest. Vzz is the tensor's principal value of largest size. A coupling is the size of eQVzz/h, for the isotope's tabulated quadrupole moment Q (Stone, IAEA, INDC(NDS)-0833, 2021). A site's number counts its element's sites in the structure's order.", "The gradients are those of the magnetic state, whose order, uneven filling of the orbitals or slight distortion can give a site a gradient or an asymmetry that the structure's symmetry forbids. Where it makes a site's atoms differ, the largest is given. An NQR line leaves out the hyperfine field of that order, which would split it.", "The remaining notes are on the crystal's structure and ground state.", "In our tests on five chlorides and bromides, the gap in r²SCAN with a U was up to 1.5 eV too narrow. We have tested no fluoride, whose gap may be several eV too narrow.", "r²SCAN+U can choose the wrong magnetic order, or give one to a crystal that really has none."], "values": {"sites": {"Cs1": {"Vzz_1e21_V_per_m2": -0.41, "asymmetry": 0.01, "isotope": "133Cs", "quadrupole_coupling_size_MHz": 0.034, "highest_NQR_line_MHz": 0.007}, "Cs2": {"Vzz_1e21_V_per_m2": 7.61, "asymmetry": 0.0, "isotope": "133Cs", "quadrupole_coupling_size_MHz": 0.631, "highest_NQR_line_MHz": 0.135}, "Mn": {"Vzz_1e21_V_per_m2": -3.44, "asymmetry": 0.0, "isotope": "55Mn", "quadrupole_coupling_size_MHz": 27.4, "highest_NQR_line_MHz": 8.23}, "Cl": {"Vzz_1e21_V_per_m2": 7.39, "asymmetry": 0.0, "Vzz_axis": "along c (towards a neighbouring Mn)", "isotope": "35Cl", "quadrupole_coupling_size_MHz": 14.6, "highest_NQR_line_MHz": 7.3}, "F1": {"Vzz_1e21_V_per_m2": 8.05, "asymmetry": 0.0}, "F2": {"Vzz_1e21_V_per_m2": 7.58, "asymmetry": 0.08}}}, "structure": {"cell": {"a": 4.556, "c": 24.815}, "sites": [["Cs", "2a", 0, 0, 0], ["Cs", "4e", 0, 0, 0.1689], ["Mn", "4e", 0, 0, 0.4159], ["Cl", "4e", 0, 0, 0.3147], ["F", "2b", 0, 0, 0.5], ["F", "8g", 0, 0.5, 0.0833]], "relaxed_in": "r²SCAN+U (U = 1.7 eV on Mn)", "starting_structure": "a calculated one from the Alexandria database"}, "ground_state": {"method": "r²SCAN+U", "program": "our DFT code", "energy_above_hull_meV_per_atom": 54, "magnetic_order": "antiferromagnetic"}, "repeats": [{"of": "a calculation of field gradients", "report": ["Electric field gradients at Cl, by VASP in r²SCAN+U, for the crystal at rest. Vzz is the tensor's principal value of largest size, in 10²¹ V/m², and η its asymmetry. C_Q is the size of eQVzz/h, for ³⁵Cl, which has spin 3/2 and Q = −81.7 mb. Every atom is held where it was in our DFT code's calculation of the field gradients.", "Cl: Vzz = +7.02 along c (towards a neighbouring Mn) and η = 0, so ³⁵Cl has C_Q = 13.9 MHz and its NQR line at 6.93 MHz.", "Vzz at other sites: Cs1 −0.41, Cs2 +7.82, Mn −3.27, F1 +7.97, F2 +7.59.", "In our tests in r²SCAN, gradients of over 10²¹ V/m² differed between the two codes by 2.5% in the median, and by 14% or more at one site in ten.", "The number of sites follows from the structure, which the repeat holds, so it isn't checked."], "run_times": {"this_calculation": ["Our DFT code, r²SCAN+U single point (24 atoms, 24 k-points, spin-polarised): 29 s on 4 vCPUs (Intel Xeon).", "Our DFT code, r²SCAN+U single point (24 atoms, 72 k-points, spin-polarised): 19 s on 16 vCPUs (Intel Xeon)."]}}], "notes_on_the_results": {"notes": ["By Löwdin's projections, Cl's p orbital along the axis of Vzz holds 1.79 electrons, and the two across it 1.83 each on average. These counts move charge from anions to cations, so they compare only between sites with like neighbours, and to about 0.03 electron. In our tests an imbalance of under 0.2 electron followed the gradient poorly."]}, "run_times": {"this_property": ["Our DFT code, r²SCAN+U single point with electric field gradients (24 atoms, 72 k-points, spin-polarised): 30 s on 16 vCPUs (Intel Xeon).", "Our DFT code, r²SCAN+U single point (24 atoms, 72 k-points, spin-polarised): 50 s on 16 vCPUs (Intel Xeon).", "Together these used 21 vCPU-minutes."]}}